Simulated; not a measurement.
{"formula": "Sc6PdIn2", "space_group": "P-62m", "property": "magnetic moments under pressure", "method": {"name": "r²SCAN, from cells of slightly less and more volume with the shape and atoms relaxed, at 0 K", "program": "dft", "known_error": "In our tests of r²SCAN on three strongly magnetic metals, the net moment's fall with pressure was within 12% of the measured one in two of them, but three times too small in YFe₂, and in 29 crystals whose d ln m/d ln V was 1 or more, another meta-GGA found no magnetic order in half, and typically differed by a factor of two in the rest."}, "notes": ["The remaining notes are on the crystal's structure and ground state.", "r²SCAN can give a metal moments that are too large, or that the real one lacks, and can choose the wrong order."], "structure": {"cell": {"a": 8.201, "c": 3.52}, "sites": [["Sc", "3f", 0.3934, 0, 0], ["Sc", "3g", 0.7492, 0, 0.5], ["Pd", "1a", 0, 0, 0], ["In", "2d", "1/3", "2/3", 0.5]], "relaxed_in": "r²SCAN", "starting_structure": "a calculated one from the Alexandria database"}, "values": {"log_moment_slope_with_log_volume": -0.27, "hydrostatic_bulk_modulus_GPa": 72.7}, "ground_state": {"method": "r²SCAN", "program": "dft", "energy_above_hull_meV_per_atom": 20, "magnetic_order": "ferromagnetic"}, "notes_on_the_results": {"notes": ["With 2% less and more volume (steps of 0.02 in ln V), and the shape and atoms relaxed, in the same magnetic order, the pressure changes by +1.51 and −1.40 GPa, which is a bulk modulus of 72.7 GPa. Each 1% of volume changes a by 0.29% and c by 0.42%.", "The integral of the spin density's size, which is 0.46 μB per atom, changes by +0.52% when squeezed and by −0.56% when stretched, so d ln m/d ln V is −0.27. The net moment changes by +0.026 and −0.031 μB per formula unit."]}, "run_times": {"this_property": ["r²SCAN relaxation in a fixed cell, 5 runs (9 atoms, 504 k-points, spin-polarised): from 30 s (1 step) to 54 s (4 steps) on 16 vCPUs, summing to 3.6 min."]}}